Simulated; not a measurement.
{"formula": "YIr2Ga5", "space_group": "Immm", "property": "electric field gradients and quadrupole couplings", "method": {"name": "r²SCAN", "program": "dft", "known_error": "These runs use's own PAW data, which differ from the ground state's."}, "notes": ["The gradients are for atoms at rest. Vzz is the tensor's principal value of largest size. A coupling is the size of eQVzz/h, for the isotope's tabulated quadrupole moment Q (Stone, IAEA, INDC(NDS)-0833, 2021). A site's number counts its element's sites in the structure's order.", "Spin–orbit coupling is left out, which can move the gradients at and beside Ir. In our tests it moved some heavy elements' by next to nothing, and Bi's in Bi₂Se₃ by over half."], "caution": "Some of these results are doubtful; see the notes after them.", "values": {"sites": {"Y": {"Vzz_1e21_V_per_m2": 12.7, "asymmetry": 0.44}, "Ir": {"Vzz_1e21_V_per_m2": 13.8, "asymmetry": 0.63, "Vzz_axis": "along a", "isotope": "191Ir", "quadrupole_coupling_size_MHz": 273, "highest_NQR_line_MHz": 145}, "Ga1": {"Vzz_1e21_V_per_m2": -17.0, "asymmetry": 0.02, "isotope": "69Ga", "quadrupole_coupling_size_MHz": 70.3, "highest_NQR_line_MHz": 35.2}, "Ga2": {"Vzz_1e21_V_per_m2": -5.29, "asymmetry": 0.57, "isotope": "69Ga", "quadrupole_coupling_size_MHz": 21.9, "highest_NQR_line_MHz": 11.5}}}, "structure": {"cell": {"a": 3.849, "b": 7.439, "c": 9.811}, "sites": [["Y", "2a", 0, 0, 0], ["Ir", "4j", 0.5, 0, 0.2539], ["Ga", "2d", 0.5, 0, 0.5], ["Ga", "8l", 0, 0.1968, 0.3518]], "relaxed_in": "r²SCAN", "starting_structure": "a guess, made by putting other elements into a known structure and scaling its cell"}, "ground_state": {"method": "r²SCAN", "program": "dft", "energy_above_hull_meV_per_atom": 130, "magnetic_order": "none"}, "notes_on_the_results": {"notes": ["By Löwdin's projections in the DFT code, Ir's d orbitals hold 8.17 electrons, and dxy + dx²−y² − (dxz + dyz)/2 − dz² is −0.07, with z along the axis of Vzz. These counts move charge from anions to cations, so they compare only between sites with like neighbours, and to about 0.03 electron. A positive imbalance makes Vzz more positive, but uneven p orbitals, which aren't counted, often outweigh it.", "The gradient at Ir is less sure than the known error says.", "At Y, Ga1 and Ga2, a coarser mesh of k-points may change the gradient by up to a quarter, or by 0.04 × 10²¹ V/m² where it is small."]}, "run_times": {"this_property": ["r²SCAN single point with electric field gradients (8 atoms, 3,024 k-points): 2.0 min on 4 vCPUs (Intel Xeon).", "r²SCAN single point with electric field gradients on a coarser k-mesh as a check (8 atoms, 1,600 k-points): 57 s on 4 vCPUs (Intel Xeon).", "r²SCAN single point (8 atoms, 640 k-points): 25 s on 4 vCPUs (AMD EPYC).", "Together these used 13 vCPU-minutes."]}}